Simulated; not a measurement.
{"formula": "NiGeSe3", "space_group": "C2/m", "property": "lattice thermal conductivity", "of": {"temperature_K": 300}, "method": {"name": "the phonons' Boltzmann equation with three-phonon, four-phonon and isotope scattering, and wave-like tunnelling between branches, on forces from r²SCAN+rVV10", "program": "The DFT code, phono3py 4.13 and FourPhonon 1.3, with our own scripts for the force constants", "known_error": "In our test of r²SCAN+rVV10 near 300 K on 14 crystals of layers or chains, and none of molecules, it was typically a factor of 1.4 from the measured value, and mostly too high."}, "notes": ["The crystal is taken as perfectly ordered, and any mixing of its elements on one kind of site, as in a solid solution, would usually lower the conductivity, and greatly if their masses differ widely.", "The conductivity is a mean over directions, for the perfect lattice as it is at 0 K, whether or not that survives to this temperature.", "The force constants were fitted to the forces in 142 randomly displaced supercells, with Born charges found by perturbation theory with r²SCAN.", "Across weak bonds the value is the least sure: in three layered crystals, other random supercells moved it by 11 to 24%, and the ratio of the best direction to the worst by up to 37%.", "The strongest bonds set the cubic forces' share, which says little of a loosely held atom.", "The carriers' medians are weighted by the heat that each mode carries, and that of the free path needn't be the product of the other two. These medians follow whichever modes still carry the heat, so more scattering can raise them.", "The carriers' speed along a direction is only its part that way, and the figures that name no direction are of the mean.", "Branches are counted from the lowest at each wavevector.", "The phonons' mesh has 1,190 wavevectors, and a listed mode's share of the heat is that of all its equivalent wavevectors together. The modes nearest Γ also stand for the longer waves that the mesh misses, so their shares, and those of the lowest frequencies, depend on the mesh.", "Tunnelling between branches is in the conductivity, and is left out of the shares of the heat and of the medians.", "The grains' walls are taken to scatter every phonon. The values by axis within one grain include tunnelling.", "An element's sites are numbered in the order in which the structure lists them.", "Wavevectors q are in the reciprocal axes of the conventional cell."], "caution": "The crystal's structure or ground state is in some doubt; see the notes after the results.", "values": {"conductivity_W_per_m_K": 7.8, "conductivity_by_axis_W_per_m_K": {"a": 1.0, "b": 21, "c": 1.0}, "isotopically_pure_conductivity_W_per_m_K": 8.2, "conductivity_in_100_nm_grains_W_per_m_K": 5.3, "conductivity_by_axis_within_one_100_nm_grain_W_per_m_K": {"a": 0.65, "b": 15, "c": 0.69}, "frequency_below_which_heat_is_carried_in_100_nm_grains_cm-1": {"50%": 68, "90%": 126}, "percent_of_heat_by_the_lowest_three_branches_in_100_nm_grains": 32, "lattice_thermal_diffusivity_mm2_per_s": 4.7, "isochoric_heat_capacity_MJ_per_m3_K": 1.66, "heat_carriers": {"median_free_path_nm": 38, "median_speed_km_per_s": 2.4, "median_lifetime_ps": 14, "percent_of_heat_capacity_that_carries_half_the_heat": 3.4}, "heat_carriers_along_the_best_direction": {"median_speed_km_per_s": 2.5, "median_lifetime_ps": 13, "percent_of_heat_capacity_that_carries_half_the_heat": 3.0}, "heat_carriers_along_the_worst_direction": {"median_speed_km_per_s": 0.85, "median_lifetime_ps": 25, "percent_of_heat_capacity_that_carries_half_the_heat": 0.48}, "frequency_below_which_heat_is_carried_cm-1": {"50%": 61, "90%": 118}, "percent_of_heat_by_frequency_cm-1": {"0 to 20": 7, "20 to 40": 22, "40 to 60": 17, "60 to 80": 18, "80 to 100": 17, "100 to 120": 11, "120 to 140": 4, "over 140": 4}, "percent_of_heat_by_branch": {"1": 10, "2": 11, "3": 20, "4": 4, "5": 4, "6": 13, "7 to 30": 38}, "modes_that_carry_the_most_heat": [{"branch": 3, "at": "q = (1/5, 1/17, 0)", "equivalent_wavevectors": 4, "frequency_cm-1": 31, "speed_km_per_s": 4.9, "lifetime_ps": 49, "percent_of_heat": 1.8}, {"branch": 3, "at": "q = (0, 1/17, 0)", "equivalent_wavevectors": 2, "frequency_cm-1": 30, "speed_km_per_s": 5.1, "lifetime_ps": 62, "percent_of_heat": 1.6}, {"branch": 3, "at": "q = (1/5, 1/17, −1/7)", "equivalent_wavevectors": 4, "frequency_cm-1": 32, "speed_km_per_s": 4.8, "lifetime_ps": 38, "percent_of_heat": 1.3}, {"branch": 3, "at": "q = (0, 1/17, 1/7)", "equivalent_wavevectors": 4, "frequency_cm-1": 32, "speed_km_per_s": 4.8, "lifetime_ps": 30, "percent_of_heat": 1.0}, {"branch": 3, "at": "q = (2/5, 1/17, −1/7)", "equivalent_wavevectors": 4, "frequency_cm-1": 34, "speed_km_per_s": 4.5, "lifetime_ps": 35, "percent_of_heat": 0.8}, {"branch": 3, "at": "q = (2/5, 1/17, 0)", "equivalent_wavevectors": 4, "frequency_cm-1": 34, "speed_km_per_s": 4.2, "lifetime_ps": 36, "percent_of_heat": 0.8}, {"branch": 3, "at": "q = (1/5, 1/17, 1/7)", "equivalent_wavevectors": 4, "frequency_cm-1": 34, "speed_km_per_s": 4.4, "lifetime_ps": 26, "percent_of_heat": 0.6}, {"branch": 2, "at": "q = (0, 1/17, 0)", "equivalent_wavevectors": 2, "frequency_cm-1": 12, "speed_km_per_s": 2.4, "lifetime_ps": 99, "percent_of_heat": 0.6}], "heat_capacity_weighted_anharmonic_linewidth_percent_of_frequency": 0.91, "cubic_forces_at_classical_thermal_displacements_percent_of_harmonic": 17, "four_phonon_percent_of_heat_carrying_phonons_scattering": 14, "tunnelling_percent_of_conductivity": 1}, "structure": {"cell": {"a": 14.774, "b": 3.513, "c": 9.271, "beta": 104.78}, "sites": [["Ni", "4i", 0.1194, 0, 0.4676], ["Ge", "4i", 0.4133, 0, 0.2017], ["Se", "4i", 0.1303, 0, 0.9699], ["Se", "4i", 0.3159, 0, 0.3728], ["Se", "4i", 0.4204, 0, 0.7003]], "relaxed_in": "r²SCAN+rVV10", "starting_structure": "a calculated one from the Alexandria database"}, "ground_state": {"method": "r²SCAN+rVV10", "program": "dft", "energy_above_hull_meV_per_atom": 49, "magnetic_order": "none"}, "notes_on_the_results": {"notes": ["The conductivity would be 26% higher without four-phonon scattering, and 17% lower in the relaxation-time approximation.", "Our own correction for the longest sound waves, which phono3py's mesh samples poorly, gives 5% of the conductivity.", "By the fitted force constants, the lowest optical mode at Γ is 37 cm⁻¹, with 78% of its kinetic energy on Se (48% on Se3 and 25% on Se2) and 15% on Ni; and the lowest mode of the waves that double the cell, at the zone-boundary point q = (1, 0, 0), is 15 cm⁻¹, moving the atoms mostly along c, with 64% of its kinetic energy on Se (23% on Se1 and 22% on Se3), 19% on Ge and 17% on Ni. Under 40 cm⁻¹ the fit can be off by tens of cm⁻¹, and can hide a weak instability. A mode can be low because its atoms are heavy, so these shares needn't show which atom is held most loosely.", "A separate calculation of its harmonic spectrum, by frozen waves, found no imaginary mode at its own wavevectors.", "The remaining notes are on the crystal's structure and ground state.", "The crystal's relaxation moved far from the starting structure.", "At its size, the gap in r²SCAN+rVV10 is typically 20 to 40% too narrow, by our tests, and can be under half the real one."]}, "run_times": {"this_property": ["Drawing of randomly displaced supercells: 2 s on 4 vCPUs (AMD EPYC).", "r²SCAN+rVV10 single point, 128 runs: from 7 s (30 atoms, 10 k-points) to 34 s (50 atoms, 18 k-points) on 16 vCPUs (AMD EPYC), summing to 37 min.", "r²SCAN+rVV10 single point, 18 runs (30 atoms, 2×2×2 k-mesh): 23 to 32 s each on 4 vCPUs (AMD EPYC), summing to 8.1 min.", "r²SCAN DFPT permittivity and Born charges with their ground state (10 atoms, 120 k-points, further k-points of its own for the field's response): 87 s on 16 vCPUs (AMD EPYC).", "phono3py and FourPhonon, phonon Boltzmann transport with three-phonon scattering and randomly sampled four-phonon processes, after a fit of force constants to given forces (10 atoms, 1,190 three-phonon q-points): 11 min on 16 vCPUs (AMD EPYC).", "Together these used 14 vCPU-hours."]}}